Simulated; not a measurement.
{"formula": "FeGa2Se3S", "space_group": "P1", "property": "magnetic ground state among collinear orders", "method": {"name": "r²SCAN", "program": "dft", "known_error": "On insulators without a U in our tests, it told rightly whether a magnet has a net moment or is an antiferromagnet in 124 of 135, missed measured ordered moments by 0.4 μB on average, and gave an order to 9 of 22 that really have none. Its competing phases and elements may have used any of our builds. Put on one zero, their energies agreed within 0.13 meV per atom in nine of ten, but about one magnetic run in fifty ended in another state."}, "notes": ["The moments are spins alone, and a site's is that within a sphere whose radius is about 0.4 of its atom's shortest bond.", "A label such as Se2 counts that element's sites, in the structure's order."], "caution": "Some of these results are doubtful; see the notes after them.", "values": {"magnetic_order": "antiferromagnetic", "kind_of_order_is_decided_in_this_method": true, "net_moment_μB_per_formula_unit": 0.0, "site_moments_μB": {"Fe": [3.29, -3.29], "Se2": [0.03, -0.03], "Se3": [0.03, -0.03], "S": [0.05, -0.05]}, "list_of_orders": [{"order": "the ground state's order (spins opposed in none of the Fe–Fe pairs at 5.54 Å, all at 5.62 Å and 1/3 at 6.60 Å)", "energy_meV_per_magnetic_atom": -5.1}, {"order": "spins opposed in none of the Fe–Fe pairs at 5.54 Å, all at 5.62 Å and 2/3 at 6.60 Å", "energy_meV_per_magnetic_atom": -4.9}, {"order": "spins opposed in all of the Fe–Fe pairs at 5.54 Å, all at 5.62 Å and 2/3 at 6.60 Å", "energy_meV_per_magnetic_atom": -4.8}, {"order": "spins opposed in all of the Fe–Fe pairs at 5.54 Å, none at 5.62 Å and 1/3 at 6.60 Å", "energy_meV_per_magnetic_atom": -4.3}, {"order": "parallel spins", "energy_meV_per_magnetic_atom": 0}]}, "structure": {"cell": {"a": 5.538, "b": 5.618, "c": 6.6, "alpha": 64.73, "beta": 65.36, "gamma": 89.3}, "sites": [["Fe", "1a", 0, 0, 0], ["Ga", "1a", 0.2419, 0.757, 0.5115], ["Ga", "1a", 0.4837, 0.5083, 0.0074], ["Se", "1a", 0.0977, 0.1363, 0.2717], ["Se", "1a", 0.6162, 0.61, 0.2717], ["Se", "1a", 0.8612, 0.3838, 0.7437], ["S", "1a", 0.3631, 0.8702, 0.7578]], "relaxed_in": "r²SCAN", "starting_structure": "a calculated one from the Open Quantum Materials Database"}, "ground_state": {"method": "r²SCAN", "program": "dft", "energy_above_hull_meV_per_atom": 20}, "notes_on_the_results": {"notes": ["By their coarse meshes of k-points, the list's energies can be several meV off.", "Spins are parallel out to 5.54 Å, and opposed in all of the Fe–Fe pairs at 5.62 Å and in 1/3 at 6.60 Å. The spins form alternating (010) layers, 5.0 Å apart.", "This is the lowest state found from nine collinear starts. The list's distances and energies, per Fe, are from rougher runs with fewer k-points, on the structure relaxed from parallel spins. With the full k-points, and relaxed only where that promised a gain, this state lies 5.0 meV per Fe below parallel spins. Relaxing this order promised next to no gain, so its structure is the one to which the parallel start relaxed. The list leaves out further states, from −3.3 up.", "Without a U, the gap in r²SCAN of a compound with moments on an open d shell can be several times too narrow."]}}